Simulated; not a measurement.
{"formula": "Li2CO3", "space_group": "C2/c", "property": "relaxed structure and ground state", "method": {"name": "r²SCAN+rVV10", "program": "dft", "in_general": "The crystal is relaxed with density functional theory in a plane-wave PAW code, using r²SCAN+rVV10, with spin. That is r²SCAN, a meta-GGA functional, with the nonlocal rVV10 term for dispersion forces. DFT starts from a learned potential's guess (PET-MAD or PET-OMat) where that lies near the starting structure, and from the starting structure too where the guess goes far. A few collinear magnetic orders are tried wherever a moment survives, and the relaxation keeps the starting symmetry unless such an order lowers it. All this is at 0 K, for perfectly ordered crystals, without zero-point energy, spin–orbit coupling or a Hubbard U."}, "values": {"volume_Å3_per_atom": 9.46, "density_g_per_cm3": 2.16, "formation_energy_eV_per_atom": -2.05, "cohesive_energy_eV_per_atom": 5.3, "band_gap_eV": 5.8, "least_direct_gap_eV": 5.91, "magnetic_order": "none"}, "structure": {"cell": {"a": 8.325, "b": 4.963, "c": 6.045, "beta": 114.62}, "sites": [["Li", "8f", 0.1961, 0.0541, 0.3337], ["C", "4e", 0, 0.5671, 0.25], ["O", "4e", 0, 0.8236, 0.25], ["O", "8f", 0.1467, 0.436, 0.312]], "relaxed_in": "r²SCAN+rVV10", "starting_structure": "a measured one from the Crystallography Open Database", "before_relaxation": {"space_group": "C2/c", "cell": {"a": 8.353, "b": 4.974, "c": 6.189, "beta": 114.68}, "sites": [["Li", "8f", 0.1955, 0.0557, 0.3312], ["C", "4e", 0, 0.5676, 0.25], ["O", "4e", 0, 0.8231, 0.25], ["O", "8f", 0.1468, 0.4366, 0.3136]]}}, "measured": ["Measured at an unlisted temperature: a = 8.353 Å, b = 4.974 Å, c = 6.189 Å and β = 114.68° (Idemoto et al., Journal of Physics and Chemistry of Solids, 1998; COD 9009642). The relaxed volume is 2.8% smaller. In the measured cell, the relaxed fractional coordinates put every atom within 0.02 Å of its measured place."], "notes_on_the_results": {"notes": ["Relaxed Li₂CO₃: space group C2/c, 12 atoms in the primitive cell, 9.46 Å³ per atom, 2.16 g/cm³", "Neighbours: Li has 4 O at 1.88 to 1.99 Å [LiO₄ tetrahedron, angles 94 to 116°]. C has 3 O (1 at 1.27 and 2 at 1.29 Å). O1 has 1 C at 1.27 Å and 2 Li at 1.88 Å. O2 has 1 C at 1.29 Å and 3 Li (1 at 1.93, 1 at 1.95 and 1 at 1.99 Å). The shortest Li–Li distance is 2.67 Å.", "Formation energy: −2.050 eV per atom, from bcc Li (space group Im-3m), graphite (space group P6_3/mmc) and O₂ molecules.", "Cohesive energy: 5.30 eV per atom, from free atoms. The elements' own are Li 1.62, C 7.71, O 2.85.", "Magnetism: no moments survive from a start with parallel spins.", "Band gap (r²SCAN+rVV10): 5.80 eV, indirect, from a point near k = (0, 0.66, 0) to Γ. The least direct gap is 5.91 eV, at Γ. Here k is in the reciprocal axes of the conventional cell."]}, "run_times": {"this_calculation": ["r²SCAN+rVV10 single point (12 atoms, 72 k-points, spin-polarised): 4 s on 4 vCPUs (AMD EPYC).", "r²SCAN+rVV10 single point (12 atoms, 320 k-points): 5 s on 16 vCPUs (AMD EPYC).", "r²SCAN+rVV10 relaxation (12 atoms, 72 k-points, 8 steps): 5 s on 16 vCPUs (AMD EPYC).", "r²SCAN+rVV10 single point with band energies (12 atoms, 72 k-points, bands at 181 k-points): 9 s on 16 vCPUs (AMD EPYC).", "r²SCAN+rVV10 single point with band energies, 2 runs (12 atoms, 72 k-points): 4 s (bands at 44 k-points) and 4 s (bands at 34 k-points) on 4 vCPUs (AMD EPYC).", "Together these used 5.9 vCPU-minutes."]}}